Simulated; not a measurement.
{"formula": "Sr2MgHfS5", "space_group": "Cmc2_1", "property": "elastic stiffness", "method": {"name": "r²SCAN, from the stresses under strains of about 1% with the atoms relaxed, at 0 K", "program": "dft", "known_error": "In our tests of r²SCAN on semiconductors and insulators without moments, the bulk modulus was typically 6% from the measured one (167 crystals), and the shear modulus 4%, mostly too high (57)."}, "notes": ["The constants are the independent ones, in Voigt's notation, with x along a and y in the plane of a and b.", "The first three moduli are a polycrystal's, as Hill's means of Reuss's and Voigt's bounds, and they give the sound speeds and the Debye temperature. The hydrostatic bulk modulus is a single crystal's, in the limit of zero pressure. The minimum conductivity is Cahill's estimate of what vibrations alone would carry in the same solid fully disordered, at high temperature, and isn't the crystal's.", "An elastically stable crystal can still have unstable vibrations.", "The values leave out spin–orbit coupling.", "The remaining notes are on the crystal's structure and ground state.", "The gap in r²SCAN is typically 20 to 30% too narrow, by our tests."], "structure": {"cell": {"a": 3.923, "b": 16.845, "c": 12.875}, "sites": [["Sr", "4a", 0, 0.0937, 0], ["Sr", "4a", 0, 0.1306, 0.361], ["Mg", "4a", 0, 0.4461, 0.2183], ["Hf", "4a", 0, 0.2198, 0.6417], ["S", "4a", 0, 0.0684, 0.6105], ["S", "4a", 0, 0.2722, 0.0058], ["S", "4a", 0, 0.2992, 0.271], ["S", "4a", 0, 0.3656, 0.6694], ["S", "4a", 0, 0.4988, 0.8873]], "relaxed_in": "r²SCAN", "starting_structure": "a calculated one from the Alexandria database"}, "values": {"bulk_modulus_GPa": 41.0, "shear_modulus_GPa": 25.8, "young_modulus_GPa": 63.9, "poisson_ratio": 0.24, "elastically_stable": true, "elastic_constants_GPa": {"C11": 113, "C12": 22.9, "C13": 24.5, "C22": 69.5, "C23": 28.5, "C33": 49.8, "C44": 28.0, "C55": 23.7, "C66": 32.2}, "density_g_per_cm3": 4.2, "hydrostatic_bulk_modulus_GPa": 39.3, "bulk_modulus_bounds_GPa": [39.3, 42.7], "shear_modulus_bounds_GPa": [24.3, 27.2], "universal_anisotropy_index": 0.7, "bulk_over_shear_modulus": 1.59, "young_moduli_along_x_y_z_GPa": [100.0, 52.4, 36.0], "linear_compressibilities_along_x_y_z_per_TPa": [4.37, 7.31, 13.7], "longitudinal_sound_speed_km_per_s": 4.23, "transverse_sound_speed_km_per_s": 2.48, "mean_sound_speed_km_per_s": 2.75, "debye_temperature_K": 285, "minimum_lattice_thermal_conductivity_W_per_m_K": 0.62}, "ground_state": {"method": "r²SCAN", "program": "dft", "energy_above_hull_meV_per_atom": 41, "magnetic_order": "none"}, "run_times": {"this_property": ["r²SCAN relaxation in a fixed cell for the elastic constants, 7 runs (18 atoms, 81 k-points): from 21 s (3 steps) to 61 s (7 steps) on 16 vCPUs (AMD EPYC), summing to 5.1 min."]}}